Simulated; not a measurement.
{"formula": "MgMnV2O6", "space_group": "Cm", "property": "relaxed structure and formation energy", "method": {"name": "r²SCAN+U (U = 1.7 eV on Mn and 1 eV on V)", "program": "dft", "known_error": "On oxides and halides with a U in our tests, it missed measured formation enthalpies by 0.03 eV per atom and volumes by 1% on average. Its competing phases and elements may have used any of our builds. Put on one zero, their energies agreed within 0.13 meV per atom in nine of ten, but about one magnetic run in fifty ended in another state."}, "notes": ["The hull is built from a list of measured and predicted phases of these elements, in the same method. Most of those were relaxed by a learned potential and then loosely by DFT, which in a few left the potential's cell as it was.", "The energies of the metals with a U, and of O₂, F₂ and Cl₂, each have a shift that is fitted to measured formation enthalpies.", "A label such as V1 counts that element's sites, in the structure's order.", "The formation energy is relative to hcp Mg, Mn's fitted energy, V's fitted energy and O₂'s fitted energy.", "Its gap is called direct or indirect in the zone of the magnetic cell, which is twice as large as the crystal's primitive cell and folds its bands.", "In our tests on oxides, the gap in r²SCAN with a U missed measured ones by 0.5 eV on average, and was about as often too wide as too narrow.", "r²SCAN+U can choose the wrong magnetic order, or give one to a crystal that really has none."], "caution": "Some of these results are doubtful; see the notes after them.", "values": {"formation_energy_eV_per_atom": -2.51, "energy_above_hull_meV_per_atom": 36, "band_gap_eV": 2.16, "gap_is_direct": false, "least_direct_gap_eV": 2.23, "density_g_per_cm3": 3.2, "volume_Å3_per_atom": 14.37, "magnetic_order": "antiferromagnetic", "kind_of_order_is_decided_in_this_method": true, "net_moment_μB_per_formula_unit": 0.0, "dimensions_of_bonding": 3, "is_polar": true, "nearest_neighbours_Å": {"V–O": 1.64, "Mg–O": 1.96, "Mn–O": 1.98}, "neighbours": {"Mg": "5 O at 1.96 to 2.15 Å [MgO₅ square pyramid]", "Mn": "5 O at 1.98 to 2.24 Å [MnO₅ square pyramid]", "V1 and V2": "5 O (1 at 1.64 to 1.65 and 4 at 1.88 to 1.99 Å) [VO₅ square pyramid]", "O1": "1 V at 1.64 Å and 1 Mn at 1.98 Å (V–O–Mn 172°)", "O2": "1 V at 1.65 Å and 1 Mg at 1.96 Å", "O3": "3 V (1 at 1.94 and 2 at 1.99 Å) and 1 Mn at 2.24 Å", "O4": "1 V at 1.88 Å, 2 Mg at 2.02 Å and 1 Mn at 2.11 Å", "O5": "3 V (1 at 1.95 and 2 at 1.99 Å) and 1 Mg at 2.15 Å", "O6": "1 V at 1.89 Å, 1 Mg at 2.06 Å and 2 Mn at 2.08 Å"}, "shortest_distances_of_other_pairs_Å": {"Mg–Mn": 3.02, "V–V": 3.03, "Mg–V": 3.05, "Mn–V": 3.1, "Mg–Mg": 3.76, "Mn–Mn": 3.76}, "lowest_mixture_of_other_formulas": [{"formula": "Mg3V2O8", "space_group": "Cmce", "share_of_atoms": 0.433, "formation_energy_eV_per_atom": -2.774, "structure_is_from": "the Materials Project"}, {"formula": "MnV2O4", "space_group": "I4_1/a", "share_of_atoms": 0.35, "formation_energy_eV_per_atom": -2.418, "structure_is_from": "the Materials Project"}, {"formula": "Mn3V2O8", "space_group": "Cmce", "share_of_atoms": 0.217, "formation_energy_eV_per_atom": -2.3, "structure_is_from": "the Materials Project"}], "energy_above_that_mixture_meV_per_atom": 36}, "structure": {"cell": {"a": 10.878, "b": 3.762, "c": 7.448, "beta": 109.48}, "sites": [["Mg", "2a", 0, 0, 0], ["Mn", "2a", 0.3475, 0, 0.6882], ["V", "2a", 0.3521, 0, 0.1777], ["V", "2a", 0.9948, 0, 0.4987], ["O", "2a", 0.155, 0, 0.5675], ["O", "2a", 0.1912, 0, 0.0999], ["O", "2a", 0.4329, 0, 0.4532], ["O", "2a", 0.4302, 0, -0.0127], ["O", "2a", 0.9144, 0, 0.2217], ["O", "2a", 0.9314, 0, 0.7068]], "relaxed_in": "r²SCAN+U (U = 1.7 eV on Mn and 1 eV on V)", "before_relaxation": {"source": "a calculated one from the Materials Project", "space_group": "Cm", "cell": {"a": 9.863, "b": 3.971, "c": 6.612, "beta": 91.18}, "sites": [["Mg", "2a", 0, 0, 0], ["Mn", "2a", 0.3133, 0, 0.7487], ["V", "2a", 0.3294, 0, 0.2193], ["V", "2a", 0.9903, 0, 0.4904], ["O", "2a", 0.1666, 0, 0.4896], ["O", "2a", 0.1975, 0, 0.0322], ["O", "2a", 0.447, 0, 0.4703], ["O", "2a", 0.4641, 0, 0.0256], ["O", "2a", 0.8733, 0, 0.251], ["O", "2a", 0.896, 0, 0.7334]]}}, "notes_on_the_results": {"notes": ["DFT reaches this structure both by itself and after a learned potential has taken the relaxation's first steps. No distortion of lower symmetry was looked for, except any that an order of spins or orbitals brings, so the crystal may be unstable against one.", "The crystal's relaxation moved far from the starting structure.", "Through its 5 O, Mg shares edges with 2 Mn and 2 V, and corners with 2 Mg (Mg–O–Mg 137°) and 3 V. Through its 5 O, Mn shares edges with 2 Mg and 2 V, and corners with 2 Mn (Mn–O–Mn 130°) and 3 V. Through its 5 O, V1 shares edges with 2 Mg and 2 V, and corners with 1 Mg, 2 Mn and 2 V (V–O–V 142°). Through its 5 O, V2 shares edges with 2 Mn and 2 V, and corners with 2 Mg, 1 Mn and 2 V (V–O–V 142°).", "Another structure of this formula, one from the Materials Project in space group Cm too but with its atoms arranged differently, lies 19 meV per atom above the crystal.", "Occupations of the d shells' natural orbitals, out of 1 for each spin, with U = 1.7 eV on Mn and 1 eV on V: Mn, majority 1.00, 0.99, 0.98 × 2, 0.97 and minority 0.10, 0.07 × 2, 0.04, 0.03; V1, majority 0.99, 0.34, 0.33, 0.27, 0.25 and minority 0.28, 0.26, 0.24, 0.22, 0.09; V2, majority 0.99, 0.36, 0.31, 0.29, 0.25 and minority 0.28, 0.25, 0.24, 0.21, 0.09.", "The electrons with a U may settle in several states, and this is the lowest that a search found in this cell."]}, "run_times": {"relaxation_and_ground_state": ["The learned potential PET-OMat, first guess at the structure, which DFT may not use (10 atoms): 12 s on 4 vCPUs (AMD EPYC).", "r²SCAN+U single point, 18 runs (spin-polarised): from 11 s (10 atoms, 72 k-points) to 22 s (20 atoms, 36 k-points, light settings) on 4 vCPUs (AMD EPYC), summing to 4.9 min.", "r²SCAN+U single point, 17 runs (spin-polarised): from 7 s (20 atoms, 36 k-points, light settings) to 34 s (20 atoms, 150 k-points) on 16 vCPUs (AMD EPYC), summing to 4.1 min.", "r²SCAN+U search for the lowest filling of the orbitals, 3 runs (spin-polarised, light settings): from 23 s (20 atoms, 12 k-points) to 42 s (10 atoms, 30 k-points) on 4 vCPUs (AMD EPYC), summing to 91 s.", "r²SCAN+U relaxation, 3 runs (spin-polarised): from 8 s (10 atoms, 60 k-points, 2 steps) to 18 s (20 atoms, 36 k-points, 5 steps) on 16 vCPUs (AMD EPYC), summing to 37 s.", "r²SCAN+U relaxation (10 atoms, 50 k-points, spin-polarised, 14 steps): 42 s on 4 vCPUs (AMD EPYC).", "r²SCAN+U single point with band energies, 2 runs (20 atoms, 150 k-points, spin-polarised): 58 s (bands at 75 k-points) and 69 s (bands at 156 k-points) on 16 vCPUs (AMD EPYC).", "Together these used 2.3 vCPU-hours."]}}